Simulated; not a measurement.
{"formula": "LaOs2Al2B", "space_group": "P4/mmm", "property": "Bader charges", "method": {"name": "r²SCAN, with Bader's analysis of the density", "program": "our DFT code", "known_error": "In our tests on over 100 crystals, our DFT code's and VASP's mean charges of an element differed by 0.01 e in the median, and by about 0.3 e at most, in perchlorates, where our DFT code's match a calculation with all the electrons."}, "notes": ["A Bader charge is not an oxidation state: in a salt it's usually smaller, and in an alloy it also counts how the atoms share the space.", "Our own script averages the atoms' charges, and gives any maximum of the density on a bond between two like atoms of a non-metal or metalloid to those atoms.", "Electrons between the atoms, as in an electride, count as an atom's unless the density has a maximum there.", "The values leave out spin–orbit coupling."], "structure": {"cell": {"a": 4.231, "c": 5.655}, "sites": [["La", "1a", 0, 0, 0], ["Os", "2e", 0, 0.5, 0.5], ["Al", "2h", 0.5, 0.5, 0.2447], ["B", "1b", 0, 0, 0.5]], "relaxed_in": "r²SCAN", "starting_structure": "a calculated one from the Open Quantum Materials Database"}, "values": {"mean_charges_e": {"La": 1.5, "Os": -1.76, "Al": 1.2, "B": -0.37}, "mean_basin_volumes_Å3": {"La": 21.5, "Os": 24.4, "Al": 11.2, "B": 8.5}}, "ground_state": {"method": "r²SCAN", "program": "our DFT code", "energy_above_hull_meV_per_atom": 0, "magnetic_order": "none"}, "run_times": {"this_property": ["Our DFT code, r²SCAN single point with Bader charges (6 atoms, 864 k-points): 18 s on 4 vCPUs (AMD EPYC)."]}}